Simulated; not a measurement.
{"series": "Responses to fields and strains: Al0.67Sc0.33N with n B on cation sites, in a cell of 48 formula units, as a film at +3% strain", "what_changes": "the number n", "about": "These values are gathered from the members' own records, and the series may have further members that aren't given here. A pair of members is compared in the methods that have both. The methods disagree on it if two put it in opposite orders, each by more than any stated margin, and it's otherwise too close to tell if one is within that margin. Signs are counted likewise. A percentage is null where the mean size is within the margin. Agreement between methods doesn't show that they're right.", "quantities": [{"quantity": "the wurtzite phase's static permittivity along c", "methods_and_checks": ["DFT, for one domain at 0 K, from structures that the learned potential PET-MAD proposed. Each functional has its own relaxations. Against measurements, the static permittivity of stress-free cells in r²SCAN+rVV10 had errors of −35 to +15% (9 values) in AlN and its alloys."], "members": [{"member": "n = 0 (Al32Sc16N48)", "r²SCAN+rVV10": 16.32, "r²SCAN": 16.09, "PBEsol": 18.51, "LDA": 18.62}, {"member": "n = 4 (Al28Sc16B4N48)", "r²SCAN+rVV10": 18.53, "r²SCAN": 18.54, "PBEsol": 21.66, "LDA": 21.84}, {"member": "n = 8 (Al24Sc16B8N48)", "r²SCAN+rVV10": 18.56, "r²SCAN": 18.61, "PBEsol": 20.83, "LDA": 20.31}], "agreement": {"margin": 0.05, "all methods": {"on_each_member's_sign": {"agree": 3, "disagree": 0}, "on_each_pair's_order": {"agree": 2, "disagree": 1}}, "r²SCAN against r²SCAN+rVV10": {"on_each_member's_sign": {"agree": 3, "disagree": 0}, "on_each_pair's_order": {"agree": 2, "disagree": 0, "too_close_to_tell": 1}, "mean_difference": -0.0567, "mean_absolute_difference_as_percent_of_the_mean_size": 0.5, "mean_absolute_difference_in_changes_between_members_as_percent_of_their_mean_size": 12.5}, "PBEsol against r²SCAN+rVV10": {"on_each_member's_sign": {"agree": 3, "disagree": 0}, "on_each_pair's_order": {"agree": 2, "disagree": 0, "too_close_to_tell": 1}, "mean_difference": 2.53, "mean_absolute_difference_as_percent_of_the_mean_size": 14.2, "mean_absolute_difference_in_changes_between_members_as_percent_of_their_mean_size": 42.0}, "LDA against r²SCAN+rVV10": {"on_each_member's_sign": {"agree": 3, "disagree": 0}, "on_each_pair's_order": {"agree": 2, "disagree": 0, "too_close_to_tell": 1}, "mean_difference": 2.45, "mean_absolute_difference_as_percent_of_the_mean_size": 13.8, "mean_absolute_difference_in_changes_between_members_as_percent_of_their_mean_size": 69.6}}}, {"quantity": "the wurtzite phase's e33, in C/m²", "methods_and_checks": ["DFT, for one domain at 0 K, from structures that the learned potential PET-MAD proposed. Each functional has its own relaxations. Against measurements, the constants e of stress-free cells in r²SCAN+rVV10 had errors of −13 to +24% (14 values) in AlN and its alloys."], "members": [{"member": "n = 0 (Al32Sc16N48)", "r²SCAN+rVV10": 3.72, "r²SCAN": 3.57, "PBEsol": 4.19, "LDA": 4.47}, {"member": "n = 4 (Al28Sc16B4N48)", "r²SCAN+rVV10": 3.42, "r²SCAN": 3.22, "PBEsol": 3.97, "LDA": 4.27}, {"member": "n = 8 (Al24Sc16B8N48)", "r²SCAN+rVV10": 3.09, "r²SCAN": 3.03, "PBEsol": 3.19, "LDA": 3.18}], "agreement": {"margin": 0.015, "all methods": {"on_each_member's_sign": {"agree": 3, "disagree": 0}, "on_each_pair's_order": {"agree": 3, "disagree": 0}}, "r²SCAN against r²SCAN+rVV10": {"on_each_member's_sign": {"agree": 3, "disagree": 0}, "on_each_pair's_order": {"agree": 3, "disagree": 0}, "mean_difference": -0.137, "mean_absolute_difference_as_percent_of_the_mean_size": 4.0, "mean_absolute_difference_in_changes_between_members_as_percent_of_their_mean_size": 22.2}, "PBEsol against r²SCAN+rVV10": {"on_each_member's_sign": {"agree": 3, "disagree": 0}, "on_each_pair's_order": {"agree": 3, "disagree": 0}, "mean_difference": 0.373, "mean_absolute_difference_as_percent_of_the_mean_size": 10.9, "mean_absolute_difference_in_changes_between_members_as_percent_of_their_mean_size": 71.4}, "LDA against r²SCAN+rVV10": {"on_each_member's_sign": {"agree": 3, "disagree": 0}, "on_each_pair's_order": {"agree": 3, "disagree": 0}, "mean_difference": 0.563, "mean_absolute_difference_as_percent_of_the_mean_size": 16.5, "mean_absolute_difference_in_changes_between_members_as_percent_of_their_mean_size": 120.6}}}, {"quantity": "the wurtzite phase's d33 with its plane clamped, in pm/V", "methods_and_checks": ["DFT, for one domain at 0 K, from structures that the learned potential PET-MAD proposed. Each functional has its own relaxations. Against measurements, the constants d of stress-free cells in r²SCAN+rVV10 had errors of −22 to +28% (9 values) in AlN and its alloys."], "members": [{"member": "n = 0 (Al32Sc16N48)", "r²SCAN+rVV10": 26.72, "r²SCAN": 24.74, "PBEsol": 38.61, "LDA": 42.5}, {"member": "n = 4 (Al28Sc16B4N48)", "r²SCAN+rVV10": 23.82, "r²SCAN": 21.9, "PBEsol": 34.22, "LDA": 36.65}, {"member": "n = 8 (Al24Sc16B8N48)", "r²SCAN+rVV10": 19.26, "r²SCAN": 19.08, "PBEsol": 21.34, "LDA": 20.17}], "agreement": {"margin": 0.05, "all methods": {"on_each_member's_sign": {"agree": 3, "disagree": 0}, "on_each_pair's_order": {"agree": 3, "disagree": 0}}, "r²SCAN against r²SCAN+rVV10": {"on_each_member's_sign": {"agree": 3, "disagree": 0}, "on_each_pair's_order": {"agree": 3, "disagree": 0}, "mean_difference": -1.36, "mean_absolute_difference_as_percent_of_the_mean_size": 5.8, "mean_absolute_difference_in_changes_between_members_as_percent_of_their_mean_size": 24.1}, "PBEsol against r²SCAN+rVV10": {"on_each_member's_sign": {"agree": 3, "disagree": 0}, "on_each_pair's_order": {"agree": 3, "disagree": 0}, "mean_difference": 8.12, "mean_absolute_difference_as_percent_of_the_mean_size": 34.9, "mean_absolute_difference_in_changes_between_members_as_percent_of_their_mean_size": 131.5}, "LDA against r²SCAN+rVV10": {"on_each_member's_sign": {"agree": 3, "disagree": 0}, "on_each_pair's_order": {"agree": 3, "disagree": 0}, "mean_difference": 9.84, "mean_absolute_difference_as_percent_of_the_mean_size": 42.3, "mean_absolute_difference_in_changes_between_members_as_percent_of_their_mean_size": 199.3}}}, {"quantity": "the wurtzite phase's thickness coupling kt², in %", "methods_and_checks": ["DFT, for one domain at 0 K, from structures that the learned potential PET-MAD proposed. Each functional has its own relaxations. Against measurements, the coupling of stress-free cells in r²SCAN+rVV10 had errors of −4 to +94% (7 values) in AlN and its alloys."], "members": [{"member": "n = 0 (Al32Sc16N48)", "r²SCAN+rVV10": 40.8, "r²SCAN": 38.2, "PBEsol": 49.7, "LDA": 53.5}, {"member": "n = 4 (Al28Sc16B4N48)", "r²SCAN+rVV10": 33.2, "r²SCAN": 30.0, "PBEsol": 41.5, "LDA": 44.7}, {"member": "n = 8 (Al24Sc16B8N48)", "r²SCAN+rVV10": 26.6, "r²SCAN": 25.9, "PBEsol": 26.9, "LDA": 26.3}], "agreement": {"margin": 0.15, "all methods": {"on_each_member's_sign": {"agree": 3, "disagree": 0}, "on_each_pair's_order": {"agree": 3, "disagree": 0}}, "r²SCAN against r²SCAN+rVV10": {"on_each_member's_sign": {"agree": 3, "disagree": 0}, "on_each_pair's_order": {"agree": 3, "disagree": 0}, "mean_difference": -2.17, "mean_absolute_difference_as_percent_of_the_mean_size": 6.5, "mean_absolute_difference_in_changes_between_members_as_percent_of_their_mean_size": 17.6}, "PBEsol against r²SCAN+rVV10": {"on_each_member's_sign": {"agree": 3, "disagree": 0}, "on_each_pair's_order": {"agree": 3, "disagree": 0}, "mean_difference": 5.83, "mean_absolute_difference_as_percent_of_the_mean_size": 17.4, "mean_absolute_difference_in_changes_between_members_as_percent_of_their_mean_size": 60.6}, "LDA against r²SCAN+rVV10": {"on_each_member's_sign": {"agree": 3, "disagree": 0}, "on_each_pair's_order": {"agree": 3, "disagree": 0}, "mean_difference": 7.97, "mean_absolute_difference_as_percent_of_the_mean_size": 24.4, "mean_absolute_difference_in_changes_between_members_as_percent_of_their_mean_size": 91.5}}}, {"quantity": "the wurtzite phase's C33, in GPa", "methods_and_checks": ["DFT, for one domain at 0 K, from structures that the learned potential PET-MAD proposed. Each functional has its own relaxations. Against measurements, the stiffness of stress-free cells in r²SCAN+rVV10 had errors of −16 to +14% (19 values) in AlN and its alloys."], "members": [{"member": "n = 0 (Al32Sc16N48)", "r²SCAN+rVV10": 139.0, "r²SCAN": 144.0, "PBEsol": 109.0, "LDA": 105.0}, {"member": "n = 4 (Al28Sc16B4N48)", "r²SCAN+rVV10": 144.0, "r²SCAN": 147.0, "PBEsol": 116.0, "LDA": 117.0}, {"member": "n = 8 (Al24Sc16B8N48)", "r²SCAN+rVV10": 161.0, "r²SCAN": 159.0, "PBEsol": 149.0, "LDA": 158.0}], "agreement": {"margin": 1.5, "all methods": {"on_each_member's_sign": {"agree": 3, "disagree": 0}, "on_each_pair's_order": {"agree": 3, "disagree": 0}}, "r²SCAN against r²SCAN+rVV10": {"on_each_member's_sign": {"agree": 3, "disagree": 0}, "on_each_pair's_order": {"agree": 3, "disagree": 0}, "mean_difference": 2.0, "mean_absolute_difference_as_percent_of_the_mean_size": 2.3, "mean_absolute_difference_in_changes_between_members_as_percent_of_their_mean_size": 31.8}, "PBEsol against r²SCAN+rVV10": {"on_each_member's_sign": {"agree": 3, "disagree": 0}, "on_each_pair's_order": {"agree": 3, "disagree": 0}, "mean_difference": -23.3, "mean_absolute_difference_as_percent_of_the_mean_size": 15.8, "mean_absolute_difference_in_changes_between_members_as_percent_of_their_mean_size": 81.8}, "LDA against r²SCAN+rVV10": {"on_each_member's_sign": {"agree": 3, "disagree": 0}, "on_each_pair's_order": {"agree": 3, "disagree": 0}, "mean_difference": -21.3, "mean_absolute_difference_as_percent_of_the_mean_size": 14.4, "mean_absolute_difference_in_changes_between_members_as_percent_of_their_mean_size": 140.9}}}]}